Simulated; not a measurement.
{"formula": "K2GeF6", "space_group": "P6_3mc", "property": "lattice thermal conductivity", "of": {"temperature_K": 300}, "method": {"name": "the phonons' Boltzmann equation with three-phonon, four-phonon and isotope scattering, and wave-like tunnelling between branches, on forces from r²SCAN", "program": "The DFT code, phono3py 4.13 and FourPhonon 1.3, with our own scripts for the force constants", "known_error": "In our tests near 300 K, some in PBEsol, crystals that were too anharmonic for this method or had imaginary modes came out at 0.3 to 4 times the measured value."}, "notes": ["The crystal is taken as perfectly ordered, and any mixing of its elements on one kind of site, as in a solid solution, would usually lower the conductivity, and greatly if their masses differ widely.", "An element's sites are numbered in the order in which the structure lists them.", "Wavevectors q are in the reciprocal axes of the conventional cell.", "The remaining notes are on the crystal's structure and ground state.", "The gap of a halide in r²SCAN is typically 25 to 35% too narrow, by our tests."], "caution": "Some of these results are doubtful; see the notes after them.", "values": {"conductivity_W_per_m_K": null}, "structure": {"cell": {"a": 5.696, "c": 9.26}, "sites": [["K", "2a", 0, 0, 0], ["K", "2b", "1/3", "2/3", 0.2237], ["Ge", "2b", "1/3", "2/3", 0.8402], ["F", "6c", 0.1811, 0.8189, 0.7327], ["F", "6c", 0.4817, 0.5183, 0.9546]], "relaxed_in": "r²SCAN", "starting_structure": "a calculated one from the Materials Project"}, "ground_state": {"method": "r²SCAN", "program": "dft", "energy_above_hull_meV_per_atom": 0, "magnetic_order": "none"}, "notes_on_the_results": {"notes": ["The conductivity isn't settled, since at 300 K the calculated widths of its phonons are on average 12.2% of their frequencies, and we trust this perturbation theory only up to 8%. Without four-phonon scattering, whose calculated rates are unsure once they are so high, the mean width would be 4.9%. The fitted force constants give no imaginary phonon.", "The solution itself came to 0.68 W/(m K), as a mean over directions. That and the figures below may be far off, and count as no values. In our tests, crystals that were too anharmonic mostly came out at 0.4 to 0.9 times their measured conductivities, but CuI at 4 times. The force constants were fitted to the forces in 78 randomly displaced supercells, with Born charges found by perturbation theory with r²SCAN.", "By direction, the solution came to 0.71 W/(m K) in the plane of a and b, and 0.61 along c.", "The heat capacity is 2.41 MJ/(m³ K). In displacements as large as classical thermal motion's, the cubic forces are 19% of the harmonic ones. The strongest bonds set that figure, which says little of a loosely held atom. Over all the modes, most of which carry little heat, the phonons' widths are on average 12.2% of their frequencies, and would be 4.9% without four-phonon scattering. Four-phonon collisions make 24% of the scattering of those that carry the heat.", "Half of the heat is carried by phonons below 38 cm⁻¹, and nine tenths below 326, in a spectrum that reaches 641 and whose widest gap runs from 375 to 474. Half is carried by free paths of over 5.4 nm, in modes that hold 0.78% of the heat capacity. Half is carried by phonons that are faster than 1.9 km/s, and half by those that live longer than 2.7 ps. These medians follow whichever modes still carry the heat, so more scattering can raise them.", "By frequency, in steps of 50 cm⁻¹ from zero, the shares of the heat are 64, 21, 2, 1, 1, 0, 5 and 3%, with 4% above 400. By branch, counted from the lowest at each wavevector, the first 6 carry 20, 25, 26, 5, 5 and 0%, and the other 48 together 18%.", "These are the 8 modes with the largest shares of the heat on this mesh of 405 wavevectors, each with its number of equivalent wavevectors, its frequency, speed and lifetime, and their joint share: branch 3 at q = (1/9, 0, 0), ×6, 29 cm⁻¹, 3.8 km/s, 6.9 ps, 9.6%; branch 3 at q = (1/9, 0, 1/5), ×12, 38 cm⁻¹, 3.5 km/s, 3.2 ps, 6.7%; branch 2 at q = (1/9, 0, 1/5), ×12, 22 cm⁻¹, 2.1 km/s, 6.3 ps, 4.8%; branch 3 at q = (0, 0, 1/5), ×2, 26 cm⁻¹, 3.6 km/s, 8.4 ps, 3.8%; branch 1 at q = (1/9, 0, 1/5), ×12, 22 cm⁻¹, 2.0 km/s, 5.2 ps, 3.7%; branch 2 at q = (1/9, 0, 0), ×6, 16 cm⁻¹, 2.1 km/s, 7.7 ps, 3.4%; branch 1 at q = (1/9, 0, 0), ×6, 16 cm⁻¹, 2.0 km/s, 7.4 ps, 3.1%; branch 5 at q = (1/9, 0, 2/5), ×12, 56 cm⁻¹, 3.0 km/s, 1.8 ps, 2.2%. The modes nearest Γ also stand for the longer waves that the mesh misses, so their shares, and those of the lowest frequencies, depend on the mesh. The four-phonon rates are sampled at random, so the lifetime and share of a mode that is scattered mostly that way can be far off.", "It would be 37% higher without four-phonon scattering, the same with one isotope of each element, and the same by relaxation times. Tunnelling between modes gives 37% of it, or 0.25 W/(m K), which is left out of the shares of the heat above. Our own correction for the longest sound waves, which phono3py's mesh samples poorly, gives 10% of the conductivity. In grains of 100 nm, whose walls scatter every phonon, it is 0.64 W/(m K), or 94% as much. That includes 0.25 W/(m K) of tunnelling, which was calculated again with the walls' scattering added to the modes' widths. Of the heat in those grains, tunnelling aside, half is carried below 41 cm⁻¹ and nine tenths below 342, and the lowest three branches carry 69%. With tunnelling, the conductivity within such a grain is 0.67 W/(m K) along a, 0.67 along b and 0.57 along c. Tunnelling isn't calculated again for the mean values without four-phonon scattering and with one isotope of each element, but is held at 0.25 W/(m K).", "By the fitted force constants, the lowest optical mode at Γ is 52 cm⁻¹, moving the atoms mostly perpendicular to c, with 56% of its kinetic energy on F (44% on F2 and 12% on F1), 28% on Ge and 16% on K; and the lowest mode of the waves that double the cell, at A, is 34 cm⁻¹, moving the atoms mostly perpendicular to c, with 46% of its kinetic energy on F (25% on F2 and 20% on F1), 28% on Ge and 26% on K (14% on K2 and 12% on K1). Under 40 cm⁻¹ the fit can be off by tens of cm⁻¹, and can hide a weak instability. A mode can be low because its atoms are heavy, so these shares needn't show which atom is held most loosely.", "At 300 K its phonons are strongly damped. Heat then also shifts their frequencies, which is left out, and can change the value by a third or more.", "A separate calculation of its harmonic spectrum, by frozen waves, found no imaginary mode at its own wavevectors."]}, "run_times": {"this_property": ["Drawing of randomly displaced supercells: 1 s on 4 vCPUs (AMD EPYC).", "r²SCAN single point, 78 runs: from 7 s (54 atoms, 2×2×2 k-mesh) to 22 s (90 atoms, 6 k-points) on 16 vCPUs (AMD EPYC), summing to 15 min.", "r²SCAN single point, 4 runs (54 atoms, 6 k-points): 14 to 16 s each on 4 vCPUs (AMD EPYC), summing to 61 s.", "r²SCAN DFPT permittivity and Born charges with their ground state (18 atoms, 48 k-points, further k-points of its own for the field's response): 3 s on one H100 GPU.", "phono3py and FourPhonon, phonon Boltzmann transport with three-phonon scattering and randomly sampled four-phonon processes, after a fit of force constants to given forces (18 atoms, 405 three-phonon q-points): 4.6 min on 16 vCPUs (AMD EPYC).", "Together these used 5.2 vCPU-hours and 3 s of an H100."]}}